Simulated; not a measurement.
{"series": "dissociative adsorption, as the crystal changes (reaction: Sb(CH₃)₃(g) → Sb(CH₃)₂* + CH₃*; face: (110); cover of the other sites: none; site: two bonded surface atoms)", "what_changes": "the crystal", "about": "These values are gathered from the members' own records, and the series may have further members that aren't given here. A pair of members is compared in the methods that have both. The methods disagree on it if two put it in opposite orders, each by more than any stated margin, and it's otherwise too close to tell if one is within that margin. Signs are counted likewise. A percentage is null where the mean size is within the margin. Agreement between methods doesn't show that they're right.", "quantities": [{"quantity": "the barrier from the lowest earlier minimum on the surface to the saddle, in eV", "methods_and_checks": ["Plane-wave PAW DFT on slabs in the DFT code, with no zero-point terms. A learned potential proposed the structures, r²SCAN+rVV10 converged them, and any other method is a single point on those. This sort of step missed our check against measurements. Against 3 measured activation energies of hydrides' and HCl's sticking on Si(001) and Ge(001), with zero-point terms added and the lowest of our mechanisms for each, r²SCAN+rVV10 was off by 0.33 eV on average (98% of their mean size), and too low in each. On the same structures the error was 0.26 eV (77%) in HSE06-D3(BJ), 0.21 eV (62%) in rev-vdW-DF2, 0.19 eV (57%) in RPBE. An apparent activation energy of sticking is only a rough measure of the saddle's energy from the gas. RPBE has no dispersion term, so can put a state that dispersion binds, as it does a large adsorbed molecule, far too high. The methods' agreement is therefore also counted without it."], "members": [{"member": "AlSb, at two bonded surface atoms (bare Al and bare Sb)", "note": "Its own record lists a doubt.", "r²SCAN+rVV10": 1.72, "HSE06-D3(BJ)": 1.84, "rev-vdW-DF2": 1.56, "RPBE": 1.6}, {"member": "GaAs, at two bonded surface atoms (bare Ga and bare As)", "note": "Its own record lists a doubt. In its lowest product a fragment is also bonded to a further atom of the surface, and other members may have missed such a form.", "r²SCAN+rVV10": 1.84, "HSE06-D3(BJ)": 1.95, "rev-vdW-DF2": 1.72, "RPBE": 1.74}, {"member": "GaSb, at two bonded surface atoms (bare Ga and bare Sb)", "note": "Its own record lists a doubt.", "r²SCAN+rVV10": 1.9, "HSE06-D3(BJ)": 2.04, "rev-vdW-DF2": 1.73, "RPBE": 1.78}, {"member": "InAs, at two bonded surface atoms (bare In and bare As)", "note": "Its own record lists a doubt.", "r²SCAN+rVV10": 1.97, "HSE06-D3(BJ)": 2.08, "rev-vdW-DF2": 1.84, "RPBE": 1.88}, {"member": "InSb, at two bonded surface atoms (bare In and bare Sb)", "r²SCAN+rVV10": 1.79, "HSE06-D3(BJ)": 1.92, "rev-vdW-DF2": 1.6, "RPBE": 1.85}], "agreement": {"margin": 0.03, "all methods but RPBE": {"on_each_member's_sign": {"agree": 5, "disagree": 0}, "on_each_pair's_order": {"agree": 8, "disagree": 0, "too_close_to_tell": 2}}, "all methods": {"on_each_member's_sign": {"agree": 5, "disagree": 0}, "on_each_pair's_order": {"agree": 6, "disagree": 2, "too_close_to_tell": 2}}, "HSE06-D3(BJ) against r²SCAN+rVV10": {"on_each_member's_sign": {"agree": 5, "disagree": 0}, "on_each_pair's_order": {"agree": 9, "disagree": 0, "too_close_to_tell": 1}, "mean_difference": 0.122, "mean_absolute_difference_as_percent_of_the_mean_size": 6.6, "mean_absolute_difference_in_changes_between_members_as_percent_of_their_mean_size": 13.1}, "rev-vdW-DF2 against r²SCAN+rVV10": {"on_each_member's_sign": {"agree": 5, "disagree": 0}, "on_each_pair's_order": {"agree": 9, "disagree": 0, "too_close_to_tell": 1}, "mean_difference": -0.154, "mean_absolute_difference_as_percent_of_the_mean_size": 8.4, "mean_absolute_difference_in_changes_between_members_as_percent_of_their_mean_size": 29.5}, "RPBE against r²SCAN+rVV10": {"on_each_member's_sign": {"agree": 5, "disagree": 0}, "on_each_pair's_order": {"agree": 7, "disagree": 2, "too_close_to_tell": 1}, "mean_difference": -0.074, "mean_absolute_difference_as_percent_of_the_mean_size": 5.3, "mean_absolute_difference_in_changes_between_members_as_percent_of_their_mean_size": 63.9}}}, {"quantity": "the largest rise on the whole way from the reactants to the products, any desorption included, in eV", "methods_and_checks": ["Plane-wave PAW DFT on slabs in the DFT code, with no zero-point terms. A learned potential proposed the structures, r²SCAN+rVV10 converged them, and any other method is a single point on those. This sort of step missed our check against measurements. Against 3 measured activation energies of hydrides' and HCl's sticking on Si(001) and Ge(001), with zero-point terms added and the lowest of our mechanisms for each, r²SCAN+rVV10 was off by 0.33 eV on average (98% of their mean size), and too low in each. On the same structures the error was 0.26 eV (77%) in HSE06-D3(BJ), 0.21 eV (62%) in rev-vdW-DF2, 0.19 eV (57%) in RPBE. An apparent activation energy of sticking is only a rough measure of the saddle's energy from the gas. RPBE has no dispersion term, so can put a state that dispersion binds, as it does a large adsorbed molecule, far too high. The methods' agreement is therefore also counted without it."], "members": [{"member": "AlSb, at two bonded surface atoms (bare Al and bare Sb)", "note": "Its own record lists a doubt.", "r²SCAN+rVV10": 1.72, "HSE06-D3(BJ)": 1.84, "rev-vdW-DF2": 1.56, "RPBE": 1.6}, {"member": "GaAs, at two bonded surface atoms (bare Ga and bare As)", "note": "Its own record lists a doubt. In its lowest product a fragment is also bonded to a further atom of the surface, and other members may have missed such a form.", "r²SCAN+rVV10": 1.84, "HSE06-D3(BJ)": 1.95, "rev-vdW-DF2": 1.72, "RPBE": 1.74}, {"member": "GaSb, at two bonded surface atoms (bare Ga and bare Sb)", "note": "Its own record lists a doubt.", "r²SCAN+rVV10": 1.9, "HSE06-D3(BJ)": 2.04, "rev-vdW-DF2": 1.73, "RPBE": 1.78}, {"member": "InAs, at two bonded surface atoms (bare In and bare As)", "note": "Its own record lists a doubt.", "r²SCAN+rVV10": 1.97, "HSE06-D3(BJ)": 2.08, "rev-vdW-DF2": 1.84, "RPBE": 1.88}, {"member": "InSb, at two bonded surface atoms (bare In and bare Sb)", "r²SCAN+rVV10": 1.79, "HSE06-D3(BJ)": 1.92, "rev-vdW-DF2": 1.6, "RPBE": 1.85}], "agreement": {"margin": 0.03, "all methods but RPBE": {"on_each_member's_sign": {"agree": 5, "disagree": 0}, "on_each_pair's_order": {"agree": 8, "disagree": 0, "too_close_to_tell": 2}}, "all methods": {"on_each_member's_sign": {"agree": 5, "disagree": 0}, "on_each_pair's_order": {"agree": 6, "disagree": 2, "too_close_to_tell": 2}}, "HSE06-D3(BJ) against r²SCAN+rVV10": {"on_each_member's_sign": {"agree": 5, "disagree": 0}, "on_each_pair's_order": {"agree": 9, "disagree": 0, "too_close_to_tell": 1}, "mean_difference": 0.122, "mean_absolute_difference_as_percent_of_the_mean_size": 6.6, "mean_absolute_difference_in_changes_between_members_as_percent_of_their_mean_size": 13.1}, "rev-vdW-DF2 against r²SCAN+rVV10": {"on_each_member's_sign": {"agree": 5, "disagree": 0}, "on_each_pair's_order": {"agree": 9, "disagree": 0, "too_close_to_tell": 1}, "mean_difference": -0.154, "mean_absolute_difference_as_percent_of_the_mean_size": 8.4, "mean_absolute_difference_in_changes_between_members_as_percent_of_their_mean_size": 29.5}, "RPBE against r²SCAN+rVV10": {"on_each_member's_sign": {"agree": 5, "disagree": 0}, "on_each_pair's_order": {"agree": 7, "disagree": 2, "too_close_to_tell": 1}, "mean_difference": -0.074, "mean_absolute_difference_as_percent_of_the_mean_size": 5.3, "mean_absolute_difference_in_changes_between_members_as_percent_of_their_mean_size": 63.9}}}, {"quantity": "the saddle's energy from the gas, in eV", "methods_and_checks": ["Plane-wave PAW DFT on slabs in the DFT code, with no zero-point terms. A learned potential proposed the structures, r²SCAN+rVV10 converged them, and any other method is a single point on those. This sort of step missed our check against measurements. Against 3 measured activation energies of hydrides' and HCl's sticking on Si(001) and Ge(001), with zero-point terms added and the lowest of our mechanisms for each, r²SCAN+rVV10 was off by 0.33 eV on average (98% of their mean size), and too low in each. On the same structures the error was 0.26 eV (77%) in HSE06-D3(BJ), 0.21 eV (62%) in rev-vdW-DF2, 0.19 eV (57%) in RPBE. An apparent activation energy of sticking is only a rough measure of the saddle's energy from the gas. RPBE has no dispersion term, so can put a state that dispersion binds, as it does a large adsorbed molecule, far too high. The methods' agreement is therefore also counted without it."], "members": [{"member": "AlSb, at two bonded surface atoms (bare Al and bare Sb)", "note": "Its own record lists a doubt.", "r²SCAN+rVV10": 0.51, "HSE06-D3(BJ)": 0.33, "rev-vdW-DF2": 0.55, "RPBE": 1.28}, {"member": "GaAs, at two bonded surface atoms (bare Ga and bare As)", "note": "Its own record lists a doubt. In its lowest product a fragment is also bonded to a further atom of the surface, and other members may have missed such a form.", "r²SCAN+rVV10": 0.7, "HSE06-D3(BJ)": 0.54, "rev-vdW-DF2": 0.81, "RPBE": 1.6}, {"member": "GaSb, at two bonded surface atoms (bare Ga and bare Sb)", "note": "Its own record lists a doubt.", "r²SCAN+rVV10": 0.82, "HSE06-D3(BJ)": 0.66, "rev-vdW-DF2": 0.88, "RPBE": 1.67}, {"member": "InAs, at two bonded surface atoms (bare In and bare As)", "note": "Its own record lists a doubt.", "r²SCAN+rVV10": 0.94, "HSE06-D3(BJ)": 0.79, "rev-vdW-DF2": 1.01, "RPBE": 1.75}, {"member": "InSb, at two bonded surface atoms (bare In and bare Sb)", "r²SCAN+rVV10": 0.82, "HSE06-D3(BJ)": 0.68, "rev-vdW-DF2": 0.82, "RPBE": 1.73}], "agreement": {"margin": 0.03, "all methods but RPBE": {"on_each_member's_sign": {"agree": 5, "disagree": 0}, "on_each_pair's_order": {"agree": 8, "disagree": 0, "too_close_to_tell": 2}}, "all methods": {"on_each_member's_sign": {"agree": 5, "disagree": 0}, "on_each_pair's_order": {"agree": 7, "disagree": 1, "too_close_to_tell": 2}}, "HSE06-D3(BJ) against r²SCAN+rVV10": {"on_each_member's_sign": {"agree": 5, "disagree": 0}, "on_each_pair's_order": {"agree": 9, "disagree": 0, "too_close_to_tell": 1}, "mean_difference": -0.158, "mean_absolute_difference_as_percent_of_the_mean_size": 20.8, "mean_absolute_difference_in_changes_between_members_as_percent_of_their_mean_size": 9.2}, "rev-vdW-DF2 against r²SCAN+rVV10": {"on_each_member's_sign": {"agree": 5, "disagree": 0}, "on_each_pair's_order": {"agree": 8, "disagree": 0, "too_close_to_tell": 2}, "mean_difference": 0.056, "mean_absolute_difference_as_percent_of_the_mean_size": 7.4, "mean_absolute_difference_in_changes_between_members_as_percent_of_their_mean_size": 25.5}, "RPBE against r²SCAN+rVV10": {"on_each_member's_sign": {"agree": 5, "disagree": 0}, "on_each_pair's_order": {"agree": 8, "disagree": 0, "too_close_to_tell": 2}, "mean_difference": 0.848, "mean_absolute_difference_as_percent_of_the_mean_size": 111.9, "mean_absolute_difference_in_changes_between_members_as_percent_of_their_mean_size": 37.8}}}, {"quantity": "the adsorption energy, in eV", "methods_and_checks": ["Plane-wave PAW DFT on slabs in the DFT code, with no zero-point terms. A learned potential proposed the structures, r²SCAN+rVV10 converged them, and any other method is a single point on those. This sort of step missed our check against measurements. Against 3 measured activation energies of hydrides' and HCl's sticking on Si(001) and Ge(001), with zero-point terms added and the lowest of our mechanisms for each, r²SCAN+rVV10 was off by 0.33 eV on average (98% of their mean size), and too low in each. On the same structures the error was 0.26 eV (77%) in HSE06-D3(BJ), 0.21 eV (62%) in rev-vdW-DF2, 0.19 eV (57%) in RPBE. An apparent activation energy of sticking is only a rough measure of the saddle's energy from the gas. RPBE has no dispersion term, so can put a state that dispersion binds, as it does a large adsorbed molecule, far too high. The methods' agreement is therefore also counted without it."], "members": [{"member": "AlSb, at two bonded surface atoms (bare Al and bare Sb)", "note": "Its own record lists a doubt.", "r²SCAN+rVV10": -1.21, "HSE06-D3(BJ)": -1.5, "rev-vdW-DF2": -1.01, "RPBE": -0.32}, {"member": "GaAs, at two bonded surface atoms (bare Ga and bare As)", "note": "Its own record lists a doubt. In its lowest product a fragment is also bonded to a further atom of the surface, and other members may have missed such a form.", "r²SCAN+rVV10": -1.14, "HSE06-D3(BJ)": -1.41, "rev-vdW-DF2": -0.91, "RPBE": -0.13}, {"member": "GaSb, at two bonded surface atoms (bare Ga and bare Sb)", "note": "Its own record lists a doubt.", "r²SCAN+rVV10": -1.08, "HSE06-D3(BJ)": -1.37, "rev-vdW-DF2": -0.85, "RPBE": -0.11}, {"member": "InAs, at two bonded surface atoms (bare In and bare As)", "note": "Its own record lists a doubt.", "r²SCAN+rVV10": -1.03, "HSE06-D3(BJ)": -1.29, "rev-vdW-DF2": -0.83, "RPBE": -0.13}, {"member": "InSb, at two bonded surface atoms (bare In and bare Sb)", "r²SCAN+rVV10": -0.97, "HSE06-D3(BJ)": -1.25, "rev-vdW-DF2": -0.78, "RPBE": -0.12}], "agreement": {"margin": 0.03, "all methods but RPBE": {"on_each_member's_sign": {"agree": 5, "disagree": 0}, "on_each_pair's_order": {"agree": 9, "disagree": 0, "too_close_to_tell": 1}}, "all methods": {"on_each_member's_sign": {"agree": 5, "disagree": 0}, "on_each_pair's_order": {"agree": 4, "disagree": 0, "too_close_to_tell": 6}}, "HSE06-D3(BJ) against r²SCAN+rVV10": {"on_each_member's_sign": {"agree": 5, "disagree": 0}, "on_each_pair's_order": {"agree": 10, "disagree": 0}, "mean_difference": -0.278, "mean_absolute_difference_as_percent_of_the_mean_size": 25.6, "mean_absolute_difference_in_changes_between_members_as_percent_of_their_mean_size": 13.6}, "rev-vdW-DF2 against r²SCAN+rVV10": {"on_each_member's_sign": {"agree": 5, "disagree": 0}, "on_each_pair's_order": {"agree": 9, "disagree": 0, "too_close_to_tell": 1}, "mean_difference": 0.21, "mean_absolute_difference_as_percent_of_the_mean_size": 19.3, "mean_absolute_difference_in_changes_between_members_as_percent_of_their_mean_size": 18.6}, "RPBE against r²SCAN+rVV10": {"on_each_member's_sign": {"agree": 5, "disagree": 0}, "on_each_pair's_order": {"agree": 4, "disagree": 0, "too_close_to_tell": 6}, "mean_difference": 0.924, "mean_absolute_difference_as_percent_of_the_mean_size": 85.1, "mean_absolute_difference_in_changes_between_members_as_percent_of_their_mean_size": 67.8}}}, {"quantity": "the reaction energy, in eV", "methods_and_checks": ["Plane-wave PAW DFT on slabs in the DFT code, with no zero-point terms. A learned potential proposed the structures, r²SCAN+rVV10 converged them, and any other method is a single point on those. This sort of step missed our check against measurements. Against 3 measured activation energies of hydrides' and HCl's sticking on Si(001) and Ge(001), with zero-point terms added and the lowest of our mechanisms for each, r²SCAN+rVV10 was off by 0.33 eV on average (98% of their mean size), and too low in each. On the same structures the error was 0.26 eV (77%) in HSE06-D3(BJ), 0.21 eV (62%) in rev-vdW-DF2, 0.19 eV (57%) in RPBE. An apparent activation energy of sticking is only a rough measure of the saddle's energy from the gas. RPBE has no dispersion term, so can put a state that dispersion binds, as it does a large adsorbed molecule, far too high. The methods' agreement is therefore also counted without it."], "members": [{"member": "AlSb, at two bonded surface atoms (bare Al and bare Sb)", "note": "Its own record lists a doubt.", "r²SCAN+rVV10": -1.67, "HSE06-D3(BJ)": -2.03, "rev-vdW-DF2": -1.49, "RPBE": -0.66}, {"member": "GaAs, at two bonded surface atoms (bare Ga and bare As)", "note": "Its own record lists a doubt. In its lowest product a fragment is also bonded to a further atom of the surface, and other members may have missed such a form.", "r²SCAN+rVV10": -1.46, "HSE06-D3(BJ)": -1.81, "rev-vdW-DF2": -1.23, "RPBE": -0.26}, {"member": "GaSb, at two bonded surface atoms (bare Ga and bare Sb)", "note": "Its own record lists a doubt.", "r²SCAN+rVV10": -1.35, "HSE06-D3(BJ)": -1.72, "rev-vdW-DF2": -1.13, "RPBE": -0.26}, {"member": "InAs, at two bonded surface atoms (bare In and bare As)", "note": "Its own record lists a doubt.", "r²SCAN+rVV10": -1.12, "HSE06-D3(BJ)": -1.44, "rev-vdW-DF2": -0.94, "RPBE": -0.08}, {"member": "InSb, at two bonded surface atoms (bare In and bare Sb)", "r²SCAN+rVV10": -0.94, "HSE06-D3(BJ)": -1.28, "rev-vdW-DF2": -0.78, "RPBE": 0.0}], "agreement": {"margin": 0.03, "all methods but RPBE": {"on_each_member's_sign": {"agree": 5, "disagree": 0}, "on_each_pair's_order": {"agree": 10, "disagree": 0}}, "all methods": {"on_each_member's_sign": {"agree": 4, "disagree": 0, "too_close_to_tell": 1}, "on_each_pair's_order": {"agree": 9, "disagree": 0, "too_close_to_tell": 1}}, "HSE06-D3(BJ) against r²SCAN+rVV10": {"on_each_member's_sign": {"agree": 5, "disagree": 0}, "on_each_pair's_order": {"agree": 10, "disagree": 0}, "mean_difference": -0.348, "mean_absolute_difference_as_percent_of_the_mean_size": 26.6, "mean_absolute_difference_in_changes_between_members_as_percent_of_their_mean_size": 6.7}, "rev-vdW-DF2 against r²SCAN+rVV10": {"on_each_member's_sign": {"agree": 5, "disagree": 0}, "on_each_pair's_order": {"agree": 10, "disagree": 0}, "mean_difference": 0.194, "mean_absolute_difference_as_percent_of_the_mean_size": 14.8, "mean_absolute_difference_in_changes_between_members_as_percent_of_their_mean_size": 10.0}, "RPBE against r²SCAN+rVV10": {"on_each_member's_sign": {"agree": 4, "disagree": 0, "too_close_to_tell": 1}, "on_each_pair's_order": {"agree": 9, "disagree": 0, "too_close_to_tell": 1}, "mean_difference": 1.06, "mean_absolute_difference_as_percent_of_the_mean_size": 80.7, "mean_absolute_difference_in_changes_between_members_as_percent_of_their_mean_size": 33.3}}}]}